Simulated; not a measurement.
{"formula": "SrPt(BO3)2", "space_group": "R-3", "property": "lattice thermal conductivity", "of": {"temperature_K": 300}, "method": {"name": "the phonons' Boltzmann equation with three-phonon, four-phonon and isotope scattering, and wave-like tunnelling between branches, on forces from r²SCAN", "program": "The DFT code, phono3py 4.13 and FourPhonon 1.3, with our own scripts for the force constants", "known_error": "In our test of r²SCAN near 300 K on 44 crystals that are bonded in three dimensions, it lay typically 13% above single crystals' measured values and 50% above polycrystals', and one in ten was off by a factor of 2."}, "notes": ["The conductivity is a mean over directions, for the perfect lattice as it is at 0 K, whether or not that survives to this temperature.", "The force constants were fitted to the forces in 142 randomly displaced supercells, with Born charges found by perturbation theory with r²SCAN.", "The strongest bonds set the cubic forces' share, which says little of a loosely held atom.", "The carriers' medians are weighted by the heat that each mode carries, and that of the free path needn't be the product of the other two. These medians follow whichever modes still carry the heat, so more scattering can raise them.", "The carriers' speed along a direction is only its part that way, and the figures that name no direction are of the mean.", "Branches are counted from the lowest at each wavevector.", "The phonons' mesh has 1,089 wavevectors, and a listed mode's share of the heat is that of all its equivalent wavevectors together. The modes nearest Γ also stand for the longer waves that the mesh misses, so their shares, and those of the lowest frequencies, depend on the mesh.", "Tunnelling between branches is in the conductivity, and is left out of the shares of the heat and of the medians.", "The grains' walls are taken to scatter every phonon. The values by axis within one grain include tunnelling.", "The crystal is taken as perfectly ordered, and any mixing of its elements on one kind of site, as in a solid solution, would usually lower the conductivity, and greatly if their masses differ widely.", "Wavevectors q are in the reciprocal axes of the conventional cell.", "The values leave out spin–orbit coupling.", "The remaining notes are on the crystal's structure and ground state.", "In our tests on compounds of Rh, Ir, Pd, Pt or Au with oxygen or a halogen, the gap in r²SCAN was typically 30 to 50% narrower than HSE06's, which may itself be too wide."], "values": {"conductivity_W_per_m_K": 10, "conductivity_by_axis_W_per_m_K": {"a": 12, "b": 12, "c": 5.7}, "isotopically_pure_conductivity_W_per_m_K": 10, "conductivity_in_100_nm_grains_W_per_m_K": 6.2, "conductivity_by_axis_within_one_100_nm_grain_W_per_m_K": {"a": 7.7, "b": 7.7, "c": 3.2}, "frequency_below_which_heat_is_carried_in_100_nm_grains_cm-1": {"50%": 84, "90%": 182}, "percent_of_heat_by_the_lowest_three_branches_in_100_nm_grains": 71, "lattice_thermal_diffusivity_mm2_per_s": 4.5, "isochoric_heat_capacity_MJ_per_m3_K": 2.26, "heat_carriers": {"median_free_path_nm": 59, "median_speed_km_per_s": 3.0, "median_lifetime_ps": 15, "percent_of_heat_capacity_that_carries_half_the_heat": 1.2}, "heat_carriers_along_the_best_direction": {"median_speed_km_per_s": 2.5, "median_lifetime_ps": 15, "percent_of_heat_capacity_that_carries_half_the_heat": 0.77}, "heat_carriers_along_the_worst_direction": {"median_speed_km_per_s": 1.9, "median_lifetime_ps": 22, "percent_of_heat_capacity_that_carries_half_the_heat": 0.45}, "frequency_below_which_heat_is_carried_cm-1": {"50%": 68, "90%": 149}, "percent_of_heat_by_frequency_cm-1": {"0 to 40": 20, "40 to 60": 24, "60 to 80": 17, "80 to 100": 16, "100 to 120": 7, "120 to 140": 6, "140 to 160": 2, "160 to 180": 2, "180 to 200": 3, "over 200": 4}, "percent_of_heat_by_branch": {"1": 23, "2": 31, "3": 26, "4": 5, "5": 4, "6": 3, "7 to 30": 7}, "modes_that_carry_the_most_heat": [{"branch": 3, "at": "q = (1/11, 0, 0)", "equivalent_wavevectors": 6, "frequency_cm-1": 47, "speed_km_per_s": 6.5, "lifetime_ps": 38, "percent_of_heat": 5.9}, {"branch": 2, "at": "q = (1/11, 0, 0)", "equivalent_wavevectors": 6, "frequency_cm-1": 27, "speed_km_per_s": 4.0, "lifetime_ps": 59, "percent_of_heat": 3.5}, {"branch": 1, "at": "q = (1/11, 0, 1/3)", "equivalent_wavevectors": 6, "frequency_cm-1": 24, "speed_km_per_s": 3.2, "lifetime_ps": 95, "percent_of_heat": 3.0}, {"branch": 2, "at": "q = (1/11, 0, 1/3)", "equivalent_wavevectors": 6, "frequency_cm-1": 27, "speed_km_per_s": 2.9, "lifetime_ps": 110, "percent_of_heat": 2.9}, {"branch": 1, "at": "q = (0, 1/11, 1/3)", "equivalent_wavevectors": 6, "frequency_cm-1": 29, "speed_km_per_s": 3.1, "lifetime_ps": 76, "percent_of_heat": 2.3}, {"branch": 3, "at": "q = (0, 1/11, 1/3)", "equivalent_wavevectors": 6, "frequency_cm-1": 52, "speed_km_per_s": 5.7, "lifetime_ps": 23, "percent_of_heat": 2.2}, {"branch": 3, "at": "q = (0, 0, 1/3)", "equivalent_wavevectors": 2, "frequency_cm-1": 31, "speed_km_per_s": 4.7, "lifetime_ps": 83, "percent_of_heat": 2.2}, {"branch": 3, "at": "q = (1/11, 1/11, 0)", "equivalent_wavevectors": 6, "frequency_cm-1": 81, "speed_km_per_s": 6.2, "lifetime_ps": 19, "percent_of_heat": 2.0}], "heat_capacity_weighted_anharmonic_linewidth_percent_of_frequency": 1.1, "cubic_forces_at_classical_thermal_displacements_percent_of_harmonic": 13, "four_phonon_percent_of_heat_carrying_phonons_scattering": 6, "tunnelling_percent_of_conductivity": 2}, "structure": {"cell": {"a": 4.86, "c": 16.907}, "sites": [["Sr", "3a", 0, 0, 0], ["Pt", "3b", 0, 0, 0.5], ["B", "6c", 0, 0, 0.23], ["O", "18f", 0.0338, 0.405, 0.9023]], "relaxed_in": "r²SCAN", "starting_structure": "a calculated one, made by putting other elements into a structure from the Materials Project or the Crystallography Open Database and relaxing it with the learned potential PET-OMat"}, "ground_state": {"method": "r²SCAN", "program": "dft", "energy_above_hull_meV_per_atom": 17, "magnetic_order": "none"}, "notes_on_the_results": {"notes": ["The conductivity would be 7% higher without four-phonon scattering, and 2% lower in the relaxation-time approximation.", "Our own correction for the longest sound waves, which phono3py's mesh samples poorly, gives 12% of the conductivity.", "By the fitted force constants, the lowest optical mode at Γ is 121 cm⁻¹, moving the atoms mostly perpendicular to c, with 72% of its kinetic energy on Sr, 14% on O and 13% on Pt; and the lowest mode of the waves that double the cell, at q = (0, 0, 3/2), is 64 cm⁻¹, moving the atoms mostly perpendicular to c, with 63% of its kinetic energy on Pt and 31% on O. A mode can be low because its atoms are heavy, so these shares needn't show which atom is held most loosely.", "A separate calculation of its harmonic spectrum, by frozen waves, found no imaginary mode at its own wavevectors."]}, "run_times": {"this_property": ["Drawing of randomly displaced supercells: 2 s on 4 vCPUs (AMD EPYC).", "r²SCAN single point, 142 runs: from 7 s (30 atoms, 2×2×2 k-mesh) to 25 s (50 atoms, 2×2×2 k-mesh) on 4 vCPUs (AMD EPYC), summing to 34 min.", "r²SCAN single point, 4 runs (50 atoms, 12 k-points): 9 to 10 s each on 16 vCPUs (AMD EPYC), summing to 39 s.", "r²SCAN DFPT permittivity and Born charges with their ground state (10 atoms, 196 k-points, further k-points of its own for the field's response): 8 s on 16 vCPUs (AMD EPYC).", "phono3py and FourPhonon, phonon Boltzmann transport with three-phonon scattering and randomly sampled four-phonon processes, after a fit of force constants to given forces (10 atoms, 1,089 three-phonon q-points): 3.9 min on 16 vCPUs (AMD EPYC).", "Together these used 3.5 vCPU-hours."]}}